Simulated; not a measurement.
{"formula": "C4H16In2N2Sb2Se7", "space_group": "C2/c", "property": "Mössbauer parameters", "of": {"nucleus": "121Sb"}, "method": {"name": "r²SCAN+rVV10", "program": "dft", "known_error": "In our tests its isomer shifts missed 16 measured ones by 0.5 mm/s on average, and its quadrupole couplings missed 83 measured ones of various elements, three of them Sb's, by 10% in the median."}, "notes": ["The parameters are for atoms at rest. Velocities are for the γ ray of 37.13 keV. The coupling is eQVzz, for the ground level's tabulated quadrupole moment Q of −543 mb (Stone, IAEA, INDC(NDS)-0833, 2021).", "The isomer shift is against InSb, from the density at the nucleus by a straight line that is fitted to the measured shifts of 16 sites. In our tests that line put InSb itself at +0.47 mm/s, and not at zero. How well it ranks similar crystals hasn't been tested.", "Spin–orbit coupling is left out, which can move the gradients at and beside In and Sb. In our tests it moved some heavy elements' by next to nothing, and Bi's in Bi₂Se₃ by over half.", "The remaining notes are on the crystal's structure and ground state.", "The gap in r²SCAN+rVV10 is typically 20 to 30% too narrow, by our tests."], "values": {"sites": {"Sb": {"isomer_shift_mm_per_s": -4.27, "quadrupole_coupling_mm_per_s": 9.64, "Vzz_1e21_V_per_m2": -22.0, "asymmetry": 0.07, "Vzz_axis": "at 56° to its shortest bond (to Se)"}}}, "structure": {"cell": {"a": 19.93, "b": 7.222, "c": 17.127, "beta": 123.77}, "sites": [["N", "8f", 0.1959, 0.0755, 0.3527], ["H", "8f", 0.1386, 0.0699, 0.3396], ["H", "8f", 0.1553, 0.1392, 0.2134], ["H", "8f", 0.1706, 0.3345, 0.286], ["H", "8f", 0.1777, 0.1733, 0.7802], ["H", "8f", 0.2225, 0.1972, 0.9038], ["H", "8f", 0.2346, 0.1257, 0.4197], ["H", "8f", 0.2186, 0.3896, 0.1369], ["H", "8f", 0.2555, 0.2147, 0.3005], ["In", "8f", 0.0453, 0.2656, 0.8925], ["Sb", "8f", 0.0345, 0.2378, 0.452], ["C", "8f", 0.1942, 0.2007, 0.2829], ["C", "8f", 0.2212, 0.1157, 0.8495], ["Se", "4e", 0, 0.9471, 0.25], ["Se", "8f", 0.0824, 0.3775, 0.6145], ["Se", "8f", 0.1263, 0.4328, 0.4193], ["Se", "8f", 0.1362, 0.037, 0.0282]], "relaxed_in": "r²SCAN+rVV10", "starting_structure": "a measured one from the Crystallography Open Database"}, "ground_state": {"method": "r²SCAN+rVV10", "program": "dft", "energy_above_hull_meV_per_atom": 27, "magnetic_order": "none"}, "notes_on_the_results": {"notes": ["By Löwdin's projections, Sb's valence shell holds 1.82 s and 2.55 p electrons, of which the p orbital along the axis of Vzz holds 1.02 electrons, and the two across it 0.77 each on average. These counts move charge from anions to cations, so they compare only between sites with like neighbours, and to about 0.03 electron. In our tests such counts followed large changes of a gradient, but not always those of about 10%. In a few test crystals an s electron was worth about −19 mm/s of shift, and a p electron +1."]}, "run_times": {"this_property": ["r²SCAN+rVV10 single point with electric field gradients (66 atoms, 48 k-points): 42 s on 16 vCPUs (AMD EPYC).", "r²SCAN+rVV10 single point (66 atoms, 48 k-points): 65 s on 16 vCPUs (Intel Xeon).", "Together these used 29 vCPU-minutes."]}}